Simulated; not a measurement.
{"formula": "Mn3Ni5", "space_group": "Cmmm", "property": "pair of antisites", "of": {"defect": "Mn and Ni on each other's sites", "charge": 0}, "method": {"name": "r²SCAN supercell, relaxed in a fixed cell", "program": "dft", "known_error": "It wasn't checked against measurement; in our tests larger cells changed it by up to 0.52 eV, and may change it by more where the two atoms aren't neighbours or leave their sites."}, "notes": ["Two nearby atoms of unlike elements, from among Mn and Ni, were exchanged in a ferrimagnetic supercell of 64 atoms that repeats every 10.1 Å, and all atoms were relaxed in the fixed cell.", "An element's sites are numbered in the order in which the structure lists them.", "The remaining notes are on the crystal's structure and ground state.", "r²SCAN can give a metal moments that are too large, or that the real one lacks, and can choose the wrong order.", "r²SCAN's large moments on Mn made several metals' volumes over 5% too large in our tests."], "values": {"energy_to_exchange_two_nearby_atoms_eV": 0.06}, "structure": {"cell": {"a": 7.121, "b": 7.219, "c": 3.577}, "sites": [["Mn", "2a", 0, 0, 0], ["Mn", "4j", 0, 0.2573, 0.5], ["Ni", "2b", 0.5, 0, 0], ["Ni", "4e", 0.25, 0.25, 0], ["Ni", "4h", 0.2513, 0, 0.5]], "relaxed_in": "r²SCAN", "starting_structure": "a calculated one from the Alexandria database"}, "ground_state": {"method": "r²SCAN", "program": "dft", "energy_above_hull_meV_per_atom": 29, "magnetic_order": "ferrimagnetic"}, "notes_on_the_results": {"notes": ["The cheapest pair is Mn1–Ni1 (3.56 Å), whose exchange takes 0.06 eV.", "The mean distance to the atoms that were nearest to each site goes from 2.55 to 2.53 Å with Ni on Mn1's site (4 Mn and 8 Ni) and from 2.52 to 2.54 Å with Mn on Ni1's site (4 Mn and 8 Ni).", "The exchanged atoms' moments: Ni +0.8 μB, against +0.8 on its own site; Mn −3.6 μB, against −3.6 on its own site. Each is counted in a sphere whose size follows the atom's shortest bond, so part of a change can come from that. It changes the crystal's net moment by +0.07 μB.", "A learned potential (PET-OMat) gave DFT its first guesses, and found no other low minimum by pushing the atoms around this pair, leaving aside any in which it goes back. Also relaxed: Mn1–Ni1 (3.61 Å), 0.02 eV higher; Mn1–Ni2 (2.53 Å), 0.36 eV higher; Mn1–Ni3 (2.53 Å), 0.39 eV higher; Mn2–Ni1 (2.50 Å), 0.72 eV higher; Mn2–Ni3 (2.49 Å), 1.08 eV higher; Mn2–Ni2 (2.52 Å), 1.11 eV higher; Mn2–Ni3 (2.58 Å), 1.11 eV higher. Part of that comparison is only on the relaxation's coarser k-points."]}, "run_times": {"this_property": ["The learned potential PET-OMat, relaxations of a supercell with an antisite pair (64 atoms, 8 defect positions): 35 s on 16 vCPUs (AMD EPYC).", "r²SCAN relaxation in a fixed cell, 2 runs (64 atoms, 3×3×3 k-mesh, spin-polarised): 7 s (4 steps) and 9 s (5 steps) on one H100 GPU.", "r²SCAN relaxation in a fixed cell, 8 runs (64 atoms, 3×3×3 k-mesh, spin-polarised): from 87 s (4 steps) to 4.6 min (5 steps) on 16 vCPUs, summing to 24 min.", "r²SCAN single point, 22 runs (spin-polarised): from 26 s (8 atoms, 216 k-points) to 36 min (64 atoms, 3×3×3 k-mesh) on 4 vCPUs, summing to 3.7 h.", "r²SCAN single point, 2 runs (64 atoms, 192 k-points, spin-polarised): 4.3 to 6.8 min each on 16 vCPUs (AMD EPYC).", "Together these used 24 vCPU-hours and 16 s of an H100.", "Its runs, timed or not, include those on the perfect crystal."]}}